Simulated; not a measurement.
{"film": "amorphous In–Ga oxide (In:Ga = 1:5)", "defect": "one H in an oxygen vacancy", "method": "Plane-wave PAW DFT in VASP 6.6.1, with the potentials In_d, Ga_d_GW, Zn, O and H, at 450 eV, in a periodic amorphous cell of about 72 metal atoms, made self-consistent at the one k-point (¼, ¼, ¼). Each run begins with a rough one in PBEsol, which in a charged cell gives a BRMIX warning, as it starts from neutral atoms. Every run is a single point at a structure that r²SCAN relaxed in our DFT code, in a cell that a learned potential had quenched. A defect's structure is a minimum from a search about one site. It needn't be the lowest there, nor its charge the stable one. The cell has one defect for about 100 O, and a uniform background cancels any charge. Its O are matched to the perfect film's by the least movement, which also names any vacant site, and a distance from the defect is from the nearest of that site and its H. r²SCAN and LAK are meta-GGAs, and HSE06 is a screened hybrid. A shift is a core electron's binding energy, as XPS sees it, less its element's mean in the perfect cell. An initial-state shift has no hole, and is that of the depth of r²SCAN's 1s level, for the metals too. A shift with the hole comes from the cost in total energy of taking an electron from one atom's O 1s, In 3d, Ga 2p or Zn 2p shell and out of the cell, while the valence electrons relax, without spin, and the atoms and the other core electrons are held. That cost less the 1s level's depth is set against its mean over eight O, or two atoms of that metal, drawn at random from the perfect cell, and the difference is added to the initial-state shift. A defect's cell is aligned with the perfect one on the levels of the half of the atoms that lie furthest from the defect. The atoms described are any hydroxyl's O, the nearest metal to any H on metal and, where electrons are trapped, the nearby metal or pair of metals whose spheres gain most s electrons in r²SCAN. Beside an H, those must also match the metals that hold the electrons in our DFT code. If that leaves no O or no metal, the most changed one is added, which is that within 4 Å whose 1s level the defect moves most, up or down. In, Ga and Zn count as bonded to O within 2.65, 2.35 and 2.5 Å, and to H within 2.45, 2.2 and 2.25, and H to O within 1.3.", "film's_making": "The film is modelled by 8 cubic, periodic and stoichiometric cells of 180 atoms, with no surface and no hydrogen of their own. A learned potential cooled each from a melt, at 10 K/ps from 1,900 to 700 K, at no pressure. r²SCAN relaxed the cells to zero pressure, though a cube keeps a shear stress of about 1 GPa, and aged them: it put a vacancy (neutral, and +2) or a proton at each O, or a hydride beside each metal atom, relaxed, undid that and relaxed again, and kept any form that was over 0.04 eV lower with no O–O or metal–metal bond. A wider search can still find lower ones. A sputtered or ALD film isn't made so, and its structure may differ.", "known_errors": "An initial-state shift can have the wrong sign beside a defect: in our first 450 or so defects, r²SCAN's hole added 0.4 to 1.0 eV at a hydroxyl, and took 0.3 to 1.0 eV from a metal with trapped electrons, 0.2 ± 0.1 from a hydride's metal and 0.1 ± 0.2 from an O beside a vacancy. Beside a charged defect that was alone, with no free carriers, the shifts would be roughly 0.2 eV higher for each positive charge and lower for each negative one, which can be 100% of them, and that isn't added. The few drawn atoms leave the zero of the shifts with a hole unsure by about 0.04 eV, or 8% of a shift of 0.5 eV. In five defects' cells, a cutoff of 600 eV or four k-points moved r²SCAN's shifts by at most 0.01 eV, or 2% of their mean size. Between gases, such shifts were within about 5% of those of PySCF with all electrons, though each metal had only two or three gases. No larger cell was tried, and no second code has repeated a film.", "lab_check": "Against hydroxyls' measured O 1s shifts in eight crystalline hydroxides and oxyhydroxides, r²SCAN's were 14% (0.16 eV) off on average, mostly too small, which passes our bar of 25%. LAK's and HSE06's were 12% off. In amorphous InGaZnO₄, ZnGa₂O₄ and ZnAl₂O₄, seven separations of O 1s from a metal's line, less the same in that metal's own oxide, were 92% (0.23 eV) off in r²SCAN, which misses that bar, though the sources themselves scatter by 0.1 to 0.3 eV. The shifts of metal–metal bonds in GaSe and InSe had the right sign and were 33% too small, but are too few for a test. No shift at a vacancy or a hydride was checked.", "series": "XPS shifts: single H atoms in oxygen vacancies in amorphous In–Ga oxide (In:Ga = 1:5)", "cell": {"name": "cell 5, site 128", "atoms_with_no_defect": "In12 Ga60 O108", "side_Å": 12.96, "film's_density_g/cm³": 5.5}, "charge": "+1", "hydrogen_is": "H on metal", "metals_about_the_vacant_site_in_the_perfect_film": "InGa2", "atoms_within_4_Å_of_the_defect_or_described_below,_by_their_numbers_in_this_cell,_xyz_in_Å": "the vacant site: -0.15 0.22 -0.40; H 179: 0.00 0.00 0.00; Ga 26: 1.43 0.75 -0.04; In 2: -1.69 0.23 0.97; O 88: 1.04 1.69 -1.59; Ga 66: -0.83 1.77 -1.93; O 120: -2.16 1.43 -0.67; O 122: -0.68 -1.13 2.19; O 150: 0.55 -2.55 -0.37; O 160: 2.73 -0.50 -0.37; O 74: 1.99 1.37 1.58; O 151: -0.74 2.22 1.96; O 132: -1.16 0.55 -3.26; Ga 17: 2.23 -2.15 0.25; O 147: -1.64 -1.96 -2.22; Ga 44: 0.12 -2.46 -2.16; In 0: -1.05 -2.94 1.01; O 140: -2.81 -1.81 0.38; O 73: 2.22 -1.69 2.04; O 169: 1.07 -1.36 -3.29; In 3: 0.74 1.29 3.39; Ga 22: -2.70 -0.58 -3.07; Ga 25: 2.19 1.56 -3.11; O 83: -0.91 3.62 -2.01; O 91: -3.03 0.91 2.34", "atoms": [{"line": "O 1s of atom 120", "is": "the most changed O within 4 Å", "neighbours_(and_how_many_O_each_metal_has)": "Ga at 1.86 Å (4 O), Ga at 1.90 Å (4 O), In at 2.09 Å (5 O)", "from_the_defect_Å": 2.36, "in_the_perfect_film": "Ga at 1.83 Å (4 O), Ga at 1.90 Å (5 O), In at 2.11 Å (6 O)", "moved_from_there_Å": 0.23, "initial-state_shift_in_r²SCAN_eV": 0.7, "of_which_the_change_from_the_perfect_film_eV": 0.93, "shift_with_the_hole_eV": {"r²SCAN": 0.6, "LAK": 0.61, "HSE06": 0.62}}, {"line": "Ga 2p of atom 26", "is": "the nearest metal to an H on metal", "neighbours": "O at 1.82, 1.83 and 1.86 Å; H at 1.61 Å; nearest metal Ga at 3.02 Å", "from_the_defect_Å": 1.61, "in_the_perfect_film": "O at 1.82, 1.83, 1.84 and 1.86 Å; nearest metal Ga at 2.86 Å", "moved_from_there_Å": 0.16, "initial-state_shift_in_r²SCAN_eV": 0.71, "of_which_the_change_from_the_perfect_film_eV": 0.65, "shift_with_the_hole_eV": {"r²SCAN": 0.51, "LAK": 0.48, "HSE06": 0.53}}], "other_atoms_within_4_Å": {"columns": "the atom (and its neighbours), its distance from the defect in Å, its initial-state shift in r²SCAN, and the change in that from the perfect film, in eV", "rows": ["In 2 (5 O and 1 H, was 6 O) 1.97 0.69 0.63", "O 88 (Ga3) 2.23 1.16 0.72", "Ga 66 (4 O, was 5 O) 2.28 0.84 0.69", "O 122 (In2Ga) 2.55 0.17 0.20", "O 150 (InGa2) 2.64 0.64 0.10", "O 160 (InGa2) 2.80 0.38 0.09", "O 74 (In2Ga2) 2.89 0.50 0.06", "O 151 (In2Ga2) 3.05 -0.13 0.15", "O 132 (Ga3) 3.05 0.47 0.31", "Ga 17 (4 O) 3.10 -0.05 0.06", "O 147 (Ga3) 3.21 0.04 0.08", "Ga 44 (4 O) 3.22 0.19 0.05", "In 0 (6 O, was 5 O) 3.28 0.41 0.00", "O 140 (In2Ga2) 3.36 0.55 -0.01", "O 73 (InGa2) 3.45 0.17 0.04", "O 169 (InGa2) 3.52 0.27 0.06", "In 3 (5 O) 3.70 0.62 0.06", "Ga 22 (5 O) 3.78 -0.15 0.09", "Ga 25 (4 O) 3.83 0.09 0.27", "O 83 (Ga3) 3.84 1.03 0.33", "O 91 (InGa2) 3.94 -0.23 0.04"]}, "initial-state_shifts_in_r²SCAN_of_the_cell's_107_O": {"mean_change_from_the_perfect_film_of_the_14_within_4_Å_eV": 0.22, "greatest_eV": {"here": 1.16, "at_the_same_sites_in_the_perfect_film": 0.7}, "number_over_+0.8_eV": {"here": 2, "at_the_same_sites_in_the_perfect_film": 0}}, "rough_addition_to_the_shifts_beside_the_defect_if_it_were_alone,_with_no_background_or_free_carriers,_as_a_point_charge_in_the_film's_calculated_static_permittivity_eV": 0.22, "mean_seconds_for_one_hole_on_16_vCPUs,_with_the_last_two_starting_from_r²SCAN's_orbitals": {"the start in PBEsol": 334, "r²SCAN": 542, "LAK": 618, "HSE06": 3426}, "run_times": ["r²SCAN ground state, with core levels and field gradients, in VASP, 2 runs (180 atoms): 736 to 823 s each on 16 vCPUs (AMD EPYC).", "single points with a core hole in r²SCAN, then LAK, then HSE06, in VASP, 2 runs (180 atoms): 4,536 to 5,308 s each on 16 vCPUs (AMD EPYC).", "LAK ground state, with core levels and field gradients, in VASP (180 atoms): 708 s on 16 vCPUs (AMD EPYC).", "HSE06 ground state, with core levels and field gradients, in VASP (180 atoms): 4,210 s on 16 vCPUs (AMD EPYC)."]}